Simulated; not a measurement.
{"formula": "Bi2Sn5S8", "space_group": "P-3m1", "property": "orbital make-up of the electronic states", "method": {"name": "r²SCAN+rVV10, with Löwdin's projections of the states", "program": "our DFT code", "known_error": "In our tests on 61 crystals, our DFT code and VASP agreed within 0.05 eV on a centre and 1 point on a share nine times in ten, but another choice of orbitals often changes a share by 10 to 60% of itself, and typically moves a centre by 0.1 eV, or by 0.3 for an early metal's d and 0.7 for a metal's p."}, "notes": ["Our DFT code projects the states on free atoms' orbitals, made orthogonal by Löwdin's method, and our own script averages over energy, so counts and shares are approximate.", "A shell's centre is the mean energy of the middle 80% of its filled states, over all its element's atoms, and its marks are the means around their 10% and 90% points. Its count includes its share of the bonds, so a formally empty shell has one too.", "Energies are from the Fermi level, and states are counted down to −17 eV. A shell may have gaps between its marks, so its centre is a mean and needn't be a level. Weight in a distant band can pull a mark far out, and the centre too.", "Densities of states are of both spins, and are converged to about 5%, except beside narrow peaks and in dips. Those at the Fermi level are averaged over about 0.1 eV, so beside a steep edge they take in its tail.", "The rest of the states lies in shells that aren't named, such as most elements' outer s, or in no orbital, as between the atoms.", "These states are calculated without spin–orbit coupling, which would split Bi 6p and Sn 5p."], "caution": "The crystal's structure or ground state is in some doubt; see the notes after the results.", "structure": {"cell": {"a": 4.063, "c": 26.067}, "sites": [["Bi", "2c", 0, 0, 0.3942], ["Sn", "1a", 0, 0, 0], ["Sn", "2d", "1/3", "2/3", 0.1293], ["Sn", "2d", "1/3", "2/3", 0.741], ["S", "2c", 0, 0, 0.1935], ["S", "2d", "1/3", "2/3", 0.3223], ["S", "2d", "1/3", "2/3", 0.5524], ["S", "2d", "1/3", "2/3", 0.9355]], "relaxed_in": "r²SCAN+rVV10", "starting_structure": "a calculated one, made by putting other elements into a structure from the Materials Project or the Crystallography Open Database and relaxing it with the learned potential PET-OMat"}, "values": {"filled_shells": {"Bi 6s": {"electrons_per_atom": 2.0, "centre_eV": -11.2, "lower_mark_eV": -14.8, "upper_mark_eV": -4.3}, "Bi 6p": {"electrons_per_atom": 2.2, "centre_eV": null, "lower_mark_eV": null, "upper_mark_eV": -2.7}, "Sn 5s": {"electrons_per_atom": 1.9, "centre_eV": -6.14, "lower_mark_eV": -9.6, "upper_mark_eV": -1.1}, "Sn 5p": {"electrons_per_atom": 1.7, "centre_eV": null, "lower_mark_eV": null, "upper_mark_eV": -1.8}, "S 3p": {"electrons_per_atom": 4.6, "centre_eV": -3.74, "lower_mark_eV": -6.8, "upper_mark_eV": -1.6}}, "states_at_the_fermi_level_per_eV_per_atom": 0.01, "mean_states_per_eV_per_atom_in_ranges_from_the_fermi_level": {"−1.5 to 0 eV": 0.27, "−0.3 to 0 eV": 0.047, "0 to 0.3 eV": 0.015, "0 to 1.5 eV": 0.28}, "shares_at_the_fermi_level_percent": {"S 3p": 36, "Sn 5p": 23, "Sn 5s": 21, "Bi 6p": 9, "Bi 6s": 1, "the rest": 11}, "states_at_the_fermi_level_per_eV_per_atom_of_its_element": {"Bi 6s": 0.001, "Bi 6p": 0.007, "Sn 5s": 0.006, "Sn 5p": 0.007, "S 3p": 0.007}}, "ground_state": {"method": "r²SCAN+rVV10", "program": "our DFT code", "energy_above_hull_meV_per_atom": 72, "magnetic_order": "none"}, "notes_on_the_results": {"notes": ["Part of Bi 6p lies far down, among the s bands, which pull its lower mark down to −13.0 eV, and can pull its centre too, which comes out at −5.32 eV, so neither is given as a value.", "Part of Sn 5p lies far down, among the s bands, which pull its lower mark down to −13.8 eV, and can pull its centre too, which comes out at −5.39 eV, so neither is given as a value.", "Within 1.5 eV of the Fermi level the density of states, per eV and atom and averaged over about 0.1 eV, is highest (0.77) at the upper end of that range. Within 1.5 eV of the Fermi level it is lowest (0.005) at +0.05 eV.", "The remaining notes are on the crystal's structure and ground state.", "The ground state's bands, in r²SCAN+rVV10, touch or overlap only slightly, and that functional can close a real gap.", "Spin–orbit coupling takes the ground state's density of states at the Fermi level from 0.01 to 0.06 per eV per atom."]}, "run_times": {"this_property": ["Our DFT code, r²SCAN+rVV10 single point with density of states (15 atoms, 300 k-points, 1,083-point k-mesh for the density of states): 49 s on 16 vCPUs (AMD EPYC)."]}}